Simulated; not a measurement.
{"formula": "Y8Al", "space_group": "I4/mmm", "property": "plasma frequency and Fermi velocity", "method": {"name": "r²SCAN", "program": "The DFT code and BoltzTraP2 26.3.1", "known_error": "In our tests on 28 metals, its plasma frequencies missed the measured ones by 13% in the median and were mostly too high, most of all in the magnets Fe and FeSn, at 1.7 and 2.6 times the measured."}, "notes": ["BoltzTraP2 interpolated the bands from 825 irreducible k-points. The sums over the Fermi surface are at 300 K, without spin–orbit coupling, averaged over magnetic domains. The plasma frequency is Drude's, unscreened. All electrons are taken to have one mean free path λ, which isn't calculated. Correlations that make electrons heavier are left out.", "These are the figures of the magnetic order that is given, and can change much with that order."], "caution": "The crystal's structure or ground state is in some doubt; see the notes after the results.", "structure": {"cell": {"a": 10.766, "c": 4.832}, "sites": [["Y", "8h", 0.3414, 0.3414, 0], ["Y", "8i", 0.3307, 0, 0], ["Al", "2a", 0, 0, 0]], "relaxed_in": "r²SCAN", "starting_structure": "a calculated one from the Alexandria database"}, "values": {"plasma_frequency_eV": 1.51, "rms_fermi_velocity_1e5_m_per_s": 1.6, "resistivity_times_mean_free_path_1e-16_ohm_m2": 36.7, "lowest_plasma_frequency_eV": 1.35, "highest_plasma_frequency_eV": 1.78, "resistivity_times_mean_free_path_along_best_axis_1e-16_ohm_m2": 26.6, "resistivity_times_mean_free_path_along_worst_axis_1e-16_ohm_m2": 45.3}, "ground_state": {"method": "r²SCAN", "program": "dft", "energy_above_hull_meV_per_atom": 108, "magnetic_order": "antiferromagnetic", "kind_of_order_is_decided_in_this_method": false}, "notes_on_the_results": {"notes": ["The plasma frequency is 1.35 eV in the ab plane and 1.78 along c, with a root mean square of 1.51. On their own k-mesh, these sums have 1.05 states per eV and atom at the Fermi level.", "The resistivity times λ is 45.3 × 10⁻¹⁶ Ω m² in the ab plane and 26.6 along c, with a harmonic mean of 36.7.", "The remaining notes are on the crystal's structure and ground state.", "The magnetic order is undecided, since the lowest states are too close to rank with confidence. DFT often gives a metal weak moments that the real one lacks, so this one's may not be real.", "In its magnetic order, a distortion strains the crystal by up to 0.2% and shifts atoms by up to 0.01 Å, which is averaged out in the structure that is given."]}, "run_times": {"this_property": ["r²SCAN single point with band energies, 8 runs (18 atoms, 180 k-points, spin-polarised): from 1.7 min (bands at 47 k-points) to 3.0 min (bands at 412 k-points) on 16 vCPUs (AMD EPYC), summing to 20 min.", "BoltzTraP2, band interpolation and Boltzmann transport, 4 runs (18 atoms): from 5 s (28 bands, 47 irreducible k-points) to 11 s (30 bands, 825 irreducible k-points) on 4 vCPUs (AMD EPYC), summing to 28 s.", "Together these used 5.4 vCPU-hours."]}}